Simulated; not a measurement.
{"formula": "GeSi", "space_group": "F-43m", "property": "a dopant's or impurity's charge states, levels and formation energy", "of": {"defect": "interstitial Co"}, "series": ["Guests between the atoms in GeSi (F-43m)", "Co between the atoms in different crystals"], "results": {"r²SCAN": {"method": {"name": "r²SCAN supercell at one k-point, searched from several starting structures in PBEsol, corrected for its size, and set against HSE06's band edges, with the energies of the states that are stable or nearly so from a larger supercell of 128 atoms at four k-points", "program": "VASP 6.6.1 for the supercells and the alignment of the band edges, and our DFT code for the host's permittivities, gap in HSE06 and competing phases, with our own scripts for the search, the relaxations and the size correction", "known_error": "As it's run here, against 10 measured levels of interstitials (all in Si or Ge), this method was 0.08 eV off on average, or 7% of the gap (18% at worst), where guessing mid-gap is 27% off. Any that it didn't find in the gap (2) count as at its edge. That passed our mark. The tests of the method as it's run here weren't blind: the calculation, and our rules for which values count, were refined after results on those cases had been seen, though nothing was fitted to them. Formation energies were checked only for 8 interstitial 3d metals in Si, and were 0.43 eV (16%) from measured ones on average, and mostly too low.", "formation_energies": "They are VASP's, all lowered by 0.04 eV, which is our DFT code's difference from it on single points at a charge of +1, each with its own elements. That is because VASP's PAW files here are lighter."}, "values": {"host_band_gap_in_HSE06_eV": 1.09, "stable_charges": [1, 0, -1], "transition_levels": [{"charges": "+1/0", "above_valence_band_eV": 0.79, "below_conduction_band_eV": 0.3}, {"charges": "0/-1", "above_valence_band_eV": 1.01, "below_conduction_band_eV": 0.08}], "formation_energy_with_fermi_level_at_valence_band_top_eV": {"+1": 2.34, "0": 3.13, "-1": 4.15, "-2": 5.91}, "formation_energy_with_fermi_level_in_mid_gap_eV": 2.89, "growth_for_these_energies": {"favours_the_defect": "most", "chemical_potentials_from_elements_at_0_K_eV": {"Co": -1.23}, "in_equilibrium_with": ["the phases into which the crystal would decompose, in its place", "elemental Si", "solid CoSi₂ from the Materials Project"]}, "unpaired_electrons": {"+1": 2, "0": 1, "-1": 0}}, "bader_charges": {"method": "Bader's partition of r²SCAN's density in our DFT code, on VASP's structures and spins, in units of e. They are usually much smaller than formal charges.", "by_the_cell's_charge": {"+1": {"guest": 0.29, "nearest_neighbours": [{"element": "Ge", "count": 6, "mean_charge": -0.37, "in_the_perfect_crystal": -0.35}, {"element": "Si", "count": 4, "mean_charge": 0.25, "in_the_perfect_crystal": 0.35}]}, "0": {"guest": 0.06, "nearest_neighbours": [{"element": "Ge", "count": 5, "mean_charge": -0.38, "in_the_perfect_crystal": -0.35}, {"element": "Si", "count": 4, "mean_charge": 0.3, "in_the_perfect_crystal": 0.35}]}, "−1": {"guest": -0.26, "nearest_neighbours": [{"element": "Ge", "count": 3, "mean_charge": -0.36, "in_the_perfect_crystal": -0.35}, {"element": "Si", "count": 3, "mean_charge": 0.36, "in_the_perfect_crystal": 0.35}]}}}, "second_code": {"method": "Our DFT code repeated the stable states in r²SCAN as single points on VASP's structures and spins, with its own PAW files and its own energies of the elements. It then searched each for a lower electronic state, with the spin free and the atoms held. The structures, the band edges, any change in a larger supercell and any hydrogen-like estimate are taken from the first calculation, so those aren't checked.", "levels_above_valence_band": {"(+1/0)": {"VASP_eV": 0.79, "dft_eV": 0.82, "difference_as_percent_of_the_gap": 2.5}, "(0/−1)": {"VASP_eV": 1.01, "dft_eV": 1.04, "difference_as_percent_of_the_gap": 2.3}}, "formation_energy_from_the_elements_in_mid_gap": {"VASP_eV": 1.69, "dft_eV": 1.66, "difference_as_percent": -2.2}, "search_by_charge": {"+1": "It found no state more than 0.05 eV lower.", "0": "It found no state more than 0.05 eV lower.", "−1": "It found no state more than 0.05 eV lower."}}, "g0w0": {"method": "Our DFT code ran G₀W₀ from r²SCAN, without spin–orbit coupling, on the host's own cell, with a k-mesh of 4×4×4, and on the defect's closed shells, with the supercell's 54 sites and one k-point. A closed shell's quasiparticle gives the level with the atoms held, and our own code corrects that for the cell's size, taking its charge as a point. VASP's energy of the relaxation that follows is added where an electron leaves, and subtracted where one arrives. A level that takes several electrons at once is the mean of its steps. These levels weren't converged in the cell's size or checked against measurements, and a d or f level can depend strongly on the functional from which G₀W₀ starts.", "host's_gap_eV": 1.18, "levels": {"(0/−1)": {"r²SCAN's_level_as_percent_of_HSE06's_gap": 93, "doubt": "Our DFT code warned of this quasiparticle, or it mixes several of r²SCAN's orbitals.", "G₀W₀'s_level_above_its_valence_band_eV": 0.99, "as_percent_of_its_gap": 84, "steps": [{"from_charge": -1, "to_charge": 0, "G₀W₀'s_level_with_the_atoms_held_eV": 0.72, "r²SCAN's_relaxation_energy_eV": 0.2, "change_in_a_larger_supercell_eV": 0.08}]}}}}, "HSE06": {"method": {"name": "HSE06 supercell at one k-point, with the atoms relaxed from where r²SCAN left them after a search in PBEsol, and corrected for its size, with r²SCAN's changes of energy in a larger supercell of 128 atoms at four k-points", "program": "Our DFT code, after the semilocal runs in VASP 6.6.1, with our own scripts for the search, the relaxations and the size correction", "known_error": "As it's run here, against 9 measured levels of interstitials (all in Si or Ge), this method was 0.13 eV off on average, or 12% of the gap (28% at worst), where guessing mid-gap is 26% off. Any that it didn't find in the gap (2) count as at its edge. That missed our pass mark, since it lacked over a fifth of the levels. It gave no value for 1 more. The tests of the method as it's run here weren't blind: the calculation, and our rules for which values count, were refined after results on those cases had been seen, though nothing was fitted to them."}, "values": {"host_band_gap_eV": 1.09, "stable_charges": [1, 0], "further_charges_may_be_stable": true, "transition_levels": [{"charges": "+1/0", "above_valence_band_eV": null, "below_conduction_band_eV": null}]}}, "DD-RSH-CAM": {"method": {"name": "DD-RSH-CAM supercell at one k-point, with the atoms relaxed from where r²SCAN left them after a search in PBEsol, and also from where the other hybrid did, and corrected for its size, with r²SCAN's changes of energy in a larger supercell of 128 atoms at four k-points", "program": "Our DFT code, after the semilocal runs in VASP 6.6.1, with our own scripts for the search, the relaxations and the size correction", "known_error": "As it's run here, against 9 measured levels of interstitials (all in Si or Ge), this method was 0.23 eV off on average, or 20% of the gap (54% at worst), and mostly too high, where guessing mid-gap is 26% off. Any that it didn't find in the gap (2) count as at its edge. That missed our pass mark, since it lacked over a fifth of the levels. It gave no value for 1 more. The tests of the method as it's run here weren't blind: the calculation, and our rules for which values count, were refined after results on those cases had been seen, though nothing was fitted to them."}, "values": {"host_band_gap_eV": 1.01, "stable_charges": [1, 0], "further_charges_may_be_stable": true, "transition_levels": [{"charges": "+1/0", "above_valence_band_eV": null, "below_conduction_band_eV": null}]}}}, "formation_energy_from_the_elements_in_mid_gap": {"about": "The guest comes from its element at 0 K, and any atom that it replaces returns to its own, so no compound limits their chemical potentials. The Fermi level is in the middle of HSE06's gap, and each method has its own lowest charge there. The elements have r²SCAN's structures and magnetic orders in each method, but for weak moments and moves worth under 0.05 eV, and any change that r²SCAN found in a larger supercell is added in each. Unless it's noted otherwise, the r²SCAN and rev-vdW-DF2 values are VASP's, shifted by our DFT code's difference from it on single points in r²SCAN. The HSE06 value comes from the same code and supercells as its levels, with no dispersion forces. The rev-vdW-DF2 value comes from single points in VASP on r²SCAN's structures and spins, at each charge within 0.5 eV of the lowest in r²SCAN. HSE06's and rev-vdW-DF2's formation energies haven't been checked against measurements. The charge in mid-gap is +1 in r²SCAN, 0 in rev-vdW-DF2.", "r²SCAN": {"program": "VASP, shifted towards our DFT code", "charge": 1, "energy_eV": 1.66}, "HSE06": {"no_value": "It isn't settled in this method."}, "rev-vdW-DF2": {"program": "VASP, shifted towards our DFT code", "charge": 0, "energy_eV": 1.79}, "agreement": {"on_the_sign": "they agree", "spread_eV": 0.13, "spread_as_percent_of_the_mean_size": 8}}, "explaining_quantities": {"about": "These are for the first supercell, and the charges that came out stable, except those whose energy is only an estimate. Each functional relaxes from the last one's structure, and stops once it's predicted to gain under 8 meV more (16 in r²SCAN, after its first step), so distances may be a few hundredths of an Å off its own minimum, or still the last one's. One k-point can split bonds that should be equal, by as much as 6% for a soft centre in a narrow gap, and so a splitting of that size doesn't show a real distortion. A guest's move off its site may be false too. Orbitals are Kohn–Sham ones at the supercell's one k-point, which misses the band edges, and count from that functional's own valence-band top with no correction for the cell's charge, so they aren't transition levels. The nearest atoms needn't all be bonded.", "host_band_edges_on_r²SCAN's_structure_with_the_mean_potentials_aligned": {"r²SCAN": {"valence_band_top_eV": 0.0, "conduction_band_bottom_eV": 0.78}, "HSE06": {"valence_band_top_eV": -0.21, "conduction_band_bottom_eV": 0.89}}, "host_static_permittivity_in_r²SCAN_principal_values": [13.0, 13.0, 13.0], "r²SCAN": {"moments_and_shares": "within VASP's atomic spheres", "by_charge": {"+1": {"nearest_atoms_Å": {"Si": [2.4, 2.43, 2.45, 2.49], "Ge": [2.77, 2.77, 2.79, 2.79, 2.83, 2.85]}, "largest_move_of_a_host_atom_Å": 0.04, "the_cell's_moment_μB": 2, "moment_on_the_guest_μB": 1.73, "highest_filled_orbital": {"eV": -0.2, "percent_on_the_guest": 3}, "lowest_empty_orbital": {"eV": 0.81, "percent_on_the_guest": 76}}, "0": {"no_atom_moved_in_this_functional": true, "nearest_atoms_Å": {"Si": [2.35, 2.38, 2.43, 2.46], "Ge": [2.74, 2.76, 2.76, 2.77, 2.8, 2.87]}, "largest_move_of_a_host_atom_Å": 0.05, "the_cell's_moment_μB": 1, "moment_on_the_guest_μB": 1.08, "highest_filled_orbital": {"eV": 0.49, "percent_on_the_guest": 79}, "lowest_empty_orbital": {"eV": 1.03, "percent_on_the_guest": 45}}, "-1": {"no_atom_moved_in_this_functional": true, "nearest_atoms_Å": {"Si": [2.26, 2.26, 2.3], "Ge": [2.44, 2.47, 2.48]}, "largest_move_of_a_host_atom_Å": 0.05, "the_cell's_moment_μB": 0, "highest_filled_orbital": {"eV": 0.2, "percent_on_the_guest": 56}, "lowest_empty_orbital": {"eV": 1.15, "percent_on_the_guest": 20}}}}, "HSE06": {"moments_and_shares": "Hirshfeld's and Voronoi's, in our DFT code", "by_charge": {"+1": {"is_settled": false, "nearest_atoms_Å": {"Si": [2.42, 2.45, 2.47, 2.49], "Ge": [2.76, 2.78, 2.79, 2.8, 2.82, 2.84]}, "largest_move_of_a_host_atom_Å": 0.06, "the_cell's_moment_μB": 2, "moment_on_the_guest_μB": 1.81, "highest_filled_orbital": {"eV": -0.29, "percent_on_the_guest": 1}, "lowest_empty_orbital": {"eV": 1.32, "percent_on_the_guest": 11}}}}, "DD-RSH-CAM": {"moments_and_shares": "Hirshfeld's and Voronoi's, in our DFT code", "by_charge": {"+1": {"is_settled": false, "nearest_atoms_Å": {"Si": [2.43, 2.46, 2.48, 2.5], "Ge": [2.77, 2.78, 2.8, 2.8, 2.83, 2.84]}, "largest_move_of_a_host_atom_Å": 0.07, "the_cell's_moment_μB": 2, "moment_on_the_guest_μB": 1.96, "highest_filled_orbital": {"eV": -0.27, "percent_on_the_guest": 2}, "lowest_empty_orbital": {"eV": 1.26, "percent_on_the_guest": 9}}}}}, "structure": {"host": {"relaxed_in": "r²SCAN", "relaxed_by": "our DFT code", "cell": {"a": 5.547}, "sites": [["Ge", "4a", 0, 0, 0], ["Si", "4c", 0.25, 0.25, 0.25]], "starting_structure": "a calculated one from the Materials Project"}, "defect_in_r²SCAN": {"supercell_vectors_Å": [[-8.32, 0.0, 8.32], [0.0, 8.32, 8.32], [-8.32, 8.32, 0.0]], "the_16_nearest_atoms_from_the_guest_by_charge_Å": {"+1": [["Si", 1.4, -1.37, 1.38], ["Si", -1.41, -1.37, -1.44], ["Si", -1.41, 1.46, 1.38], ["Si", 1.4, 1.46, -1.44], ["Ge", -0.01, 0.04, 2.77], ["Ge", 0.0, -2.77, -0.03], ["Ge", 2.79, 0.05, -0.03], ["Ge", -2.79, 0.04, -0.03], ["Ge", 0.0, 0.04, -2.83], ["Ge", 0.0, 2.84, -0.03], ["Si", -1.4, -4.12, 1.37], ["Si", -1.4, -1.35, 4.13], ["Si", 1.4, -4.12, -1.43], ["Si", -4.16, -1.35, 1.37], ["Si", 1.4, 1.44, 4.13], ["Si", 4.16, -1.35, -1.43]], "0": [["Si", 1.37, -1.36, 1.34], ["Si", -1.37, -1.35, -1.4], ["Si", -1.37, 1.48, 1.35], ["Si", 1.37, 1.48, -1.41], ["Ge", -0.01, 0.05, 2.74], ["Ge", 2.76, 0.05, -0.04], ["Ge", -2.76, 0.05, -0.02], ["Ge", 0.0, -2.77, -0.03], ["Ge", 0.01, 0.05, -2.8], ["Ge", 0.0, 2.87, -0.03], ["Si", -1.4, -1.34, 4.12], ["Si", -4.14, -1.34, 1.36], ["Si", -1.4, -4.13, 1.36], ["Si", 4.14, -1.34, -1.42], ["Si", 1.39, 1.44, 4.12], ["Si", 1.39, -4.13, -1.43]], "-1": [["Si", 1.0, -0.95, 1.79], ["Si", -1.79, -0.95, -1.0], ["Si", 0.97, 1.84, -0.98], ["Ge", -0.38, -2.38, 0.37], ["Ge", 2.41, 0.39, 0.37], ["Ge", -0.37, 0.39, -2.42], ["Si", -1.75, 1.79, 1.74], ["Ge", -0.38, 0.41, 3.17], ["Ge", -3.18, 0.41, 0.37], ["Ge", -0.39, 3.23, 0.38], ["Si", 0.99, -3.74, -1.0], ["Si", 3.78, -0.96, -1.02], ["Si", 1.01, -0.96, -3.79], ["Ge", 2.38, -2.35, -2.39], ["Si", -1.78, -3.71, 1.77], ["Si", 3.75, 1.81, 1.76]]}}}, "notes": {"on all the methods": ["Charges from +3 to −3 were calculated, in a supercell of 54 atoms whose images lie 11.8 Å apart. There, at one mean-value k-point, away from Γ, VASP relaxed 81 defect structures with PBEsol, and then, with r²SCAN, the best at each charge that the defect held. A relaxation stops, often at its first step in the second functional, once it is predicted to gain under 4 meV more in the first or 8 meV in the second (16 after its first step), and that gain is counted. One that runs out of steps may have up to 50 meV left. The size correction (after Kumagai and Oba) uses a static permittivity of 13.0. Of the structures in PBEsol, 36 began from random places, at charges of +1, 0 and −1. Where PBEsol left other forms near the best there, the lowest few were relaxed in r²SCAN too. Last, eight in PBEsol began from the best structure of a nearby charge. That stage found no clearly lower state that is counted. Since the first supercell's size can decide between close structures, three more of them, at a charge of 0, were relaxed in r²SCAN in a larger one too. No clearly lower state came of that.", "Only its likeliest places and some random ones were calculated, so a lower one may have been missed.", "A guest that takes a host atom's site, and leaves that atom between the others, can count as this defect too, but the search often misses such forms. The values aren't compared with those of the two as separate defects, which may cost less.", "Only the nearest neighbours are listed, so longer bonds may be left out.", "Every value leaves out spin–orbit coupling, which in r²SCAN narrows the host's gap by 0.06 eV (7%).", "The host was relaxed with its symmetry kept. On a coarser k-mesh that both codes took, VASP's gap with the supercell's PAW files differs from our DFT code's in HSE06 by +0.009 eV (+0.9%), and in DD-RSH-CAM by +0.058 eV (+5.8%). The conduction-band bottom is set by our DFT code's gap, so depths below it from VASP's cells would change by as much against VASP's own.", "DD-RSH-CAM's share of exact exchange comes from the electronic permittivity in r²SCAN, and wasn't made self-consistent. Fitted to the screening in the random-phase approximation on r²SCAN's bands, its inverse range is 1.22 Å⁻¹.", "The search can still miss a lower structure. In 91 settled defects of a random sample, twelve further random starting structures at each charge that they held lowered the least energy at some Fermi level by over 0.1 eV in 11, in r²SCAN's first supercell. The median of those falls was 0.4 eV (17% of the gap), and the largest 1.9 eV. Counting unstable charges too, 27 of 424 states fell by over 0.1 eV. This record's values include no such further random structures.", "To scale any error here, 0.1 eV is 9.1% of this crystal's gap in HSE06. The tests and other runs of ours that the methods' notes cite mostly used earlier builds of the programs."], "on r²SCAN": ["Aligned by the mean electrostatic potential, HSE06's valence-band top lies 0.21 eV below r²SCAN's, and its conduction-band bottom 0.11 eV above r²SCAN's, whose gap is 0.78 eV with the supercell's settings. Unless it is said below, a deep level stays put while those edges move, so its depth changes by that edge's shift.", "With r²SCAN, VASP also relaxed the states that are stable or nearly so in a larger supercell, of 128 atoms whose images lie 15.7 Å apart, and corrected them likewise. That changed their energies by 0.00 eV at +1, +0.04 eV at 0 and +0.11 eV at −1. In that cell they and the perfect crystal were last relaxed with four k-points in place of one, which by itself changed their energies by up to 0.07 eV. The results include those changes, while the structures and the relaxation that follows a capture are the first cell's. Any other charge takes the change of the nearest one that was repeated. Counting from the valence-band top, the first cell alone gave (+1/0) at 0.76 eV; (0/−1) at 0.93 eV.", "At a charge of +1, with two unpaired electrons and 90% of the atoms' spin on one Co, it has 4 Si at 2.40 to 2.49 Å and 6 Ge at 2.77 to 2.85 Å. At a charge of 0, with one unpaired electron and 91% of the atoms' spin on one Co, it has 4 Si at 2.35 to 2.46 Å and 5 Ge at 2.74 to 2.80 Å. At a charge of −1, it has 3 Si at 2.26 to 2.30 Å and 3 Ge at 2.44 to 2.48 Å.", "These energies put the crystal 14 meV per atom above its competing phases of other formulas, which is within the functional's error, so it is taken as level with them, which narrows the chemical potentials' range or fixes them. From its element at 0 K, whatever else that would form, it costs 1.23 eV less.", "At a charge of 0 the defect can capture a hole from the valence-band top, which frees 0.79 eV. The atoms then move, by 1.2 amu^½ Å in mass-weighted distance, and give 0.11 eV to phonons, so the emission peaks at 0.68 eV. Of that relaxation, 0.02 eV is the correction for the cell's size, mostly for the ions' polarisation beyond it. The motion and its forces are only those within the cell. By the forces that set off that motion, the phonons' mean energy is 36 meV, and so the Huang–Rhys factor is 3.0. That makes the band 0.15 eV wide at half its height in the cold, and 0.19 eV at 300 K. The two states' parabolas cross 1.1 eV up, which is the classical barrier to capture without light. Any error in HSE06's gap passes into these energies. Stiff modes rule the phonons' mean energy, so the Huang–Rhys factor is a lower bound. This isn't the light of a transition within Co's own d or f shells, which wasn't calculated. In our tests of an earlier version of this method in GaN, emission peaks were 0.15 to 0.9 eV too low, or 4 to 26% of its gap.", "Where Co has a partly filled d or f shell, its levels are less sure, since r²SCAN misplaces such a shell.", "With the Fermi level at the valence-band top, the formation energy is 7.71 eV at a charge of −3. By these runs that charge is never stable, and in a larger cell the defect may not keep it.", "At a charge of −2, where it isn't stable, the last carriers may be the band's own, which only so small a cell holds near the defect. The level (0/−1) lies inside r²SCAN's own conduction band, and would leave the gap if it moved with that edge to HSE06's. The level (0/−1) lies so near the conduction-band bottom that the charge −1 may not be stable. The charge 0 is stable by only 0.11 eV, which is within this method's error, so it may not be stable at all.", "The chemical potentials rest on energies at 0 K in r²SCAN, by our DFT code, of the elements, the host and any competing phases, each relaxed within its symmetry and searched for lower magnetic states in small cells. Those phases were picked from lists of known and predicted crystals by earlier calculations and learned potentials' estimates, so one may have been missed. Unmeasured cells that seem to be only the host with a little of the guest weren't counted."], "on HSE06": ["Our DFT code then relaxed the perfect cell and six of the defect's structures in HSE06, on the same lattice. The perfect cell's atoms hardly moved. The valence-band top is the perfect cell's highest level, moved by HSE06's step from its k-point to the true top, and the gap of 1.1 eV is HSE06's by our DFT code.", "At each structure's end our DFT code searched for a lower electronic state, with the net spin free. The atoms were held in that search, so it can miss a state that is lower only once they have moved. For the states that count it found none more than 0.03 eV lower.", "With r²SCAN, VASP also relaxed the states that are stable or nearly so in a larger supercell, of 128 atoms whose images lie 15.7 Å apart, and corrected them likewise. That changed their energies by 0.00 eV at +1, +0.04 eV at 0 and +0.11 eV at −1. In that cell they and the perfect crystal were last relaxed with four k-points in place of one, which by itself changed their energies by up to 0.07 eV. HSE06 wasn't run in that cell, and its energies at those charges are given the same changes. Any other charge takes the change of the nearest one that was repeated.", "As the Fermi level rises through the gap, the defect's charge goes from +1 to 0. (+1/0) isn't settled: at a charge of 0, a further electron may well be held like the one before it, but this method can't show by how much. It isn't known whether the defect can turn negative.", "Counting from the valence-band top, the study from r²SCAN's energies, in the same gap, has (+1/0) at 0.79 eV; (0/−1) at 1.01 eV.", "At a charge of +1, with two unpaired electrons and 90% of the atoms' spin on one Co, it has 4 Si at 2.42 to 2.49 Å and 6 Ge at 2.76 to 2.84 Å.", "At a charge of −1 it can rearrange, but the best such structure that was found misses being stable by 0.50 eV where it comes nearest: it has 3 Si at 2.25 to 2.28 Å and 3 Ge at 2.44 to 2.47 Å.", "The defect's own relaxation in HSE06 gained 0.01 eV at +1, 0.01 eV at 0, 0.01 eV at −1, 0.02 eV at −2 and 0.01 eV at −3.", "Where Co has a partly filled d or f shell, its levels are less sure, since its starting structures and spins come from semilocal functionals, and a hybrid too can misplace such a shell.", "These further numbers aren't settled. Another state at a charge of 0 isn't counted, since a carrier has a wide orbital, which in so small a cell gains too much by exchange with itself. If it is counted, then by HSE06's own states, at +1, 0, −1, −2 and −3, (+1/0) lies 0.01 eV below the conduction-band bottom. The energy of so spread an electron depends on the cell. At its one k-point, the perfect crystal's lowest empty level lies 0.46 eV above the conduction-band bottom, and the electron gains up to 0.11 eV by exchange with itself."], "on DD-RSH-CAM": ["Our DFT code then relaxed the perfect cell and eight of the defect's structures in DD-RSH-CAM, on the same lattice. The perfect cell's atoms hardly moved. The valence-band top is the perfect cell's highest level, moved by DD-RSH-CAM's step from its k-point to the true top, and the gap of 1.0 eV is DD-RSH-CAM's by our DFT code. DD-RSH-CAM's share of exact exchange falls from 100% at short range to 8% at long range, which is the inverse of the crystal's electronic permittivity, and is half way between at 0.4 Å.", "At each structure's end our DFT code searched for a lower electronic state, with the net spin free. The atoms were held in that search, so it can miss a state that is lower only once they have moved. At a charge of 0 the state that counts is that search's, with three unpaired electrons, and lies 0.05 eV below the state with one unpaired electron from which the search began, which is part of its gain on relaxing. At a charge of −1 the state that counts is that search's, with two unpaired electrons, and lies 2.45 eV below the state with no net spin from which the search began, which is part of its gain on relaxing. At a charge of −3 it found a state 0.68 eV lower, with a net moment of 0.0 μB, which isn't counted, since a carrier is in a band or a wide orbital there, which gains too much by exchange with itself in so small a cell.", "At a charge of 0 the defect was also relaxed from the structure and spin that it has in HSE06, which gave no clearly lower state that it holds tightly. At a charge of −1 the defect was also relaxed from the structure and spin that it has in HSE06, which gave no clearly lower state that it holds tightly.", "With r²SCAN, VASP also relaxed the states that are stable or nearly so in a larger supercell, of 128 atoms whose images lie 15.7 Å apart, and corrected them likewise. That changed their energies by 0.00 eV at +1, +0.04 eV at 0 and +0.11 eV at −1. In that cell they and the perfect crystal were last relaxed with four k-points in place of one, which by itself changed their energies by up to 0.07 eV. DD-RSH-CAM wasn't run in that cell, and its energies at those charges are given the same changes. Any other charge takes the change of the nearest one that was repeated.", "As the Fermi level rises through the gap, the defect's charge goes from +1 to 0. (+1/0) isn't settled: at a charge of 0, a further electron may well be held like the one before it, but this method can't show by how much. It isn't known whether the defect can turn negative.", "Counting from the valence-band top, the study from r²SCAN's energies, in HSE06's gap of 1.1 eV, has (+1/0) at 0.79 eV; (0/−1) at 1.01 eV. That puts (+1/0) 0.30 eV and (0/−1) 0.08 eV below HSE06's conduction-band bottom.", "At a charge of +1, with two unpaired electrons and 94% of the atoms' spin on one Co, it has 4 Si at 2.43 to 2.50 Å and 6 Ge at 2.77 to 2.84 Å.", "In DD-RSH-CAM some of the charge is in a band at a charge of −2, so that state is left out.", "The defect's own relaxation in DD-RSH-CAM gained 0.02 eV at +1, 0.20 eV at 0, 2.49 eV at −1 and 0.02 eV at −3.", "Where Co has a partly filled d or f shell, its levels are less sure, since its starting structures and spins come from semilocal functionals, and a hybrid too can misplace such a shell.", "These further numbers aren't settled. By DD-RSH-CAM's own states, at +1, 0, −1, −2 and −3, (+1/0) lies 0.00 eV inside the conduction band. The energy of so spread an electron depends on the cell. At its one k-point, the perfect crystal's lowest empty level lies 0.44 eV above the conduction-band bottom, and the electron gains up to 0.14 eV by exchange with itself."]}, "run_times": ["HSE06 single point, with a search for lower states, in our DFT code (54 atoms): 17 s on one H200.", "HSE06 relaxation, with a search for lower states, in our DFT code, 7 runs (54 to 55 atoms): 9 to 42 s each on one H200.", "HSE06 band edges of the host in our DFT code (2 atoms): 6 s on 16 vCPUs (AMD EPYC).", "DD-RSH-CAM single point, with a search for lower states, in our DFT code (54 atoms): 19 s on one H100.", "DD-RSH-CAM relaxation, with a search for lower states, in our DFT code, 9 runs (54 to 55 atoms): 12 to 169 s each on one H200.", "DD-RSH-CAM band edges of the host in our DFT code (2 atoms): 13 s on 16 vCPUs (AMD EPYC).", "HSE06 single point of a reference in our DFT code (2 atoms): 239 s on 8 vCPUs (AMD EPYC).", "r²SCAN single point, with a search for lower states, in our DFT code, 4 runs (54 to 55 atoms): 65 to 160 s each on 8 vCPUs (AMD EPYC, Intel Xeon).", "r²SCAN single point of a reference in our DFT code (2 atoms): 28 s on 8 vCPUs (AMD EPYC).", "G₀W₀ of the host in our DFT code (2 atoms): 8 s on 16 vCPUs (AMD EPYC).", "G₀W₀ of a doped supercell in our DFT code (55 atoms): 69 s on 16 vCPUs (AMD EPYC)."]}